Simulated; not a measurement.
{"formula": "CoPtF6", "space_group": "R-3", "property": "Bader charges", "method": {"name": "r²SCAN+U (U = 2.3 eV on Co), with Bader's analysis of the density", "program": "our DFT code", "known_error": "In our tests on over 100 crystals, our DFT code's and VASP's mean charges of an element differed by 0.01 e in the median, and by about 0.3 e at most, in perchlorates, where our DFT code's match a calculation with all the electrons."}, "notes": ["A Bader charge is not an oxidation state: in a salt it's usually smaller, and in an alloy it also counts how the atoms share the space.", "Our own script averages the atoms' charges, and gives any maximum of the density on a bond between two like atoms of a non-metal or metalloid to those atoms.", "The values leave out spin–orbit coupling.", "The remaining notes are on the crystal's structure and ground state.", "In our tests on five chlorides and bromides, the gap in r²SCAN with a U was up to 1.5 eV too narrow. We have tested no fluoride, whose gap may be several eV too narrow.", "r²SCAN+U can choose the wrong magnetic order, or give one to a crystal that really has none."], "structure": {"cell": {"a": 4.995, "c": 13.691}, "sites": [["Co", "3a", 0, 0, 0], ["Pt", "3b", 0, 0, 0.5], ["F", "18f", 0.0087, 0.354, 0.2487]], "relaxed_in": "r²SCAN+U (U = 2.3 eV on Co)", "starting_structure": "a measured one from the Crystallography Open Database"}, "values": {"mean_charges_e": {"Co": 1.62, "Pt": 2.06, "F": -0.61}, "mean_basin_volumes_Å3": {"Co": 8.9, "Pt": 12.2, "F": 12.9}}, "ground_state": {"method": "r²SCAN+U", "program": "our DFT code", "energy_above_hull_meV_per_atom": 0, "magnetic_order": "ferromagnetic"}, "run_times": {"this_property": ["Our DFT code, r²SCAN+U single point with Bader charges (8 atoms, 8×8×8 k-mesh, spin-polarised): 34 s on 4 vCPUs (AMD EPYC)."]}}